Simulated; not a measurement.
{"formula": "Fe2TiO4", "space_group": "C2/c", "property": "magnetic ground state among collinear orders", "method": {"name": "r²SCAN+U (U = 2.5 eV on Fe and 1.4 eV on Ti)", "program": "dft", "known_error": "On oxides and halides with a U in our tests, it told rightly whether a magnet has a net moment or is an antiferromagnet in 158 of 184, missed measured ordered moments by 0.3 μB on average, and gave an order to 10 of 11 that really have none. Its competing phases and elements may have used any of our builds. Put on one zero, their energies agreed within 0.13 meV per atom in nine of ten, but about one magnetic run in fifty ended in another state."}, "notes": ["The moments are spins alone, and a site's is that within a sphere whose radius is about 0.4 of its atom's shortest bond.", "A label such as Fe1 counts that element's sites, in the structure's order.", "In our tests on oxides, the gap in r²SCAN with a U missed measured ones by 0.5 eV on average, and was about as often too wide as too narrow."], "caution": "Some of these results are doubtful; see the notes after them.", "structure": {"cell": {"a": 8.281, "b": 8.905, "c": 5.901, "beta": 133.9}, "sites": [["Fe", "4a", 0, 0, 0], ["Fe", "4e", 0, 0.3873, 0.25], ["Ti", "4c", 0.25, 0.25, 0], ["O", "8f", 0.0048, 0.2482, 0.53], ["O", "8f", 0.2435, 0.0313, 1.0011]], "relaxed_in": "r²SCAN+U (U = 2.5 eV on Fe and 1.4 eV on Ti)", "starting_structure": "a calculated one from the Materials Project"}, "values": {"magnetic_order": "ferrimagnetic", "kind_of_order_is_decided_in_this_method": true, "net_moment_μB_per_formula_unit": 0.0, "site_moments_μB": {"Fe1": 3.4, "Fe2": -3.33, "O2": 0.03}, "list_of_orders": [{"order": "the ground state's order (spins opposed in none of the Fe1–Fe1 pairs at 2.95 Å, all of the Fe1–Fe2 pairs at 3.45 Å, all at 3.51 Å and all at 3.75 Å)", "energy_meV_per_magnetic_atom": -33}, {"order": "spins opposed in none of the Fe1–Fe1 pairs at 2.95 Å, all of the Fe1–Fe2 pairs at 3.45 Å, all at 3.51 Å and none at 3.75 Å", "energy_meV_per_magnetic_atom": -30}, {"order": "spins opposed in half of the Fe1–Fe1 pairs at 2.95 Å, 3/4 of the Fe1–Fe2 pairs at 3.45 Å, 3/4 at 3.51 Å and 3/4 at 3.75 Å", "energy_meV_per_magnetic_atom": -30}, {"order": "spins opposed in all of the Fe1–Fe1 pairs at 2.95 Å, all of the Fe1–Fe2 pairs at 3.45 Å, none at 3.51 Å and half at 3.75 Å", "energy_meV_per_magnetic_atom": -27}, {"order": "parallel spins", "energy_meV_per_magnetic_atom": 0}]}, "measured": ["Measured on Fe2TiO4 (spinel, Fd-3m): saturation moment per atom 0.0514 μB."], "ground_state": {"method": "r²SCAN+U", "program": "dft", "energy_above_hull_meV_per_atom": 20}, "notes_on_the_results": {"notes": ["By their coarse meshes of k-points, the list's energies can be several meV off.", "Another structure of this formula, one built by analogy with a form of Mn₂TiO₄, in space group P4_3, lies 15 meV per atom below the crystal.", "Another structure of this formula, in space group C2/m, lies 9 meV per atom below the crystal.", "One structure of this formula that might lie lower, Fe₂TiO₄ (from the Materials Project, space group Cm, with 56 atoms in its primitive cell), went uncalculated, so the energy above the hull may be too low.", "The lowest calculated mixture of competing phases rests on the fitted energy of Fe, with which that metal's compounds are usually off by 0.1 eV for each of its atoms, and seldom by over 0.3. Alloys and other metal-rich compounds of Fe are left out in r²SCAN+U, and one of them might lower the mixture.", "Spins are parallel out to 2.95 Å, and opposed in all of the Fe1–Fe2 pairs at 3.44 Å and in all at 3.51 Å.", "This is the lowest state found from 15 collinear starts. The list's distances and energies, per Fe, are from rougher runs with fewer k-points, on the structure relaxed from parallel spins. With the two compared states relaxed and with the full k-points, this state lies 35 meV per Fe below parallel spins. The list leaves out further states, from −25 up.", "The electrons with a U may settle in several states, and this is the lowest that a search found in this cell."]}}